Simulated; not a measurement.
{"material": "5 layers of WSe₂, stacked as AbA BcB AbA BcB AbA", "series": ["5 layers of WSe₂: the stacking changes", "WSe₂ in alternating (ABA) stacking: the number of layers changes"], "method": "Plane-wave PAW DFT in VASP, with static nuclei and a dipole correction, for a free-standing stack. It's relaxed in r²SCAN+rVV10 at 380 eV and 12×12 k-points, and again in each of rev-vdW-DF2, optB86b-vdW and LDA, on that method's own lattice. The lattice is the lone layer's. HSE06-D3(BJ) gives single points on the r²SCAN+rVV10 structures, at 350 eV and 6×6 k-points. Levels are generalised Kohn–Sham ones, on the mesh and the lines of symmetry, or for HSE06 on its mesh and at the main method's edges and valleys. Spin–orbit coupling is left out unless it's named, and starts with spin were tried in r²SCAN+rVV10. Each layer's type of structure is assumed, and it may never have been made in that form. The stacking is chosen, and keeps its threefold symmetry. It needn't be the lowest. The FFT grids are set by hand, so that compared runs share them, and VASP warns wherever one is under its accurate size.", "definitions": "A stacking's letters are its planes' sites from the bottom, with capitals for the anions and a space between layers. Two layers are parallel if the sites run the same way from the first plane of each to its second. The binding energy is against the layers alone on the same lattice, per area of one interface, and a spacing is between the facing planes of atoms. The potential's step is the electrostatic potential in the vacuum above less that below, and so is positive where the dipole points up. An electron's vacuum level is that much higher below than above. The polarisation is the dipole per area, which is ε₀ times the step. The moved electrons are those that cross the middle of a gap as the layers are put together.", "known_errors": ["Against measurements, r²SCAN+rVV10's mean absolute error, as a share of their mean, is 16% for the steps of BN's and four dichalcogenides' parallel stacks of 2 to 6 layers (chiefly Wang et al., arXiv:2108.07659, and Cao et al., arXiv:2407.20303; 14 values, mostly too low; 18% in changes between like cases, with 13 of 16 the right way; mark met); 0.3% for hexagonal layers' lattice constants, against their bulk crystals' (11 values, mostly too high; 2.2% in changes between like cases, with 53 of 53 the right way; mark met); 1.6% for the distances between layers' middles, against their bulk crystals' (13 values, mostly too high; 3.4% in changes between like cases, with 67 of 67 the right way; mark met). The marks are our own, and were set beforehand.", "r²SCAN+rVV10's steps are 10% off measured ones in bilayers and 20% in thicker stacks, for BN and dichalcogenides. It puts MoS₂'s above those of WS₂, MoSe₂ and WSe₂, where the one study of all four puts it lowest.", "The LDA has no long-range dispersion. Its binding energies in an early sample of bilayers differ from r²SCAN+rVV10's by 34% (144 cases, mostly below, and 50% at worst).", "Band edges and gaps weren't checked against measurements. These methods' gaps, HSE06's included, are usually under a free layer's quasiparticle gap."], "layers": [{"layer": "WSe₂", "structure": "trigonal prismatic (H)", "r²SCAN+rVV10": {"own_lattice_constant_A": 3.303, "strain_percent": 0.0, "size_of_its_own_step_V": 0.0}}], "each_layer_against_the_one_below": ["parallel", "parallel", "parallel", "parallel"], "lattice_constant_A": {"r²SCAN+rVV10": 3.303, "rev-vdW-DF2": 3.299, "optB86b-vdW": 3.297, "LDA": 3.252}, "binding_energy_meV_per_A2": {"r²SCAN+rVV10": 21.88, "LDA": 12.45}, "spacings_from_the_bottom_A": {"r²SCAN+rVV10": [3.275, 3.269, 3.269, 3.275], "rev-vdW-DF2": [3.184, 3.186, 3.186, 3.184], "optB86b-vdW": [3.197, 3.198, 3.198, 3.197], "LDA": [3.078, 3.088, 3.088, 3.078]}, "potential's_step_mV": {"r²SCAN+rVV10": 0.0, "rev-vdW-DF2": 0.0, "optB86b-vdW": 0.0, "LDA": 0.0, "HSE06-D3(BJ)": 0.0}, "methods_agree_on_its_sign": "too small to tell", "polarisation_pC_per_m": {"r²SCAN+rVV10": 0.0, "rev-vdW-DF2": 0.0, "optB86b-vdW": 0.0, "LDA": 0.0, "HSE06-D3(BJ)": 0.0}, "rise_of_the_mean_potential_at_the_atoms_from_each_layer_to_the_next_mV": {"r²SCAN+rVV10": [-38.8, 46.8, -46.8, 38.8], "rev-vdW-DF2": [-40.7, 50.1, -50.1, 40.7], "rev-vdW-DF2 with spin–orbit coupling": [-40.2, 49.2, -49.2, 40.2], "optB86b-vdW": [-39.3, 47.7, -47.7, 39.3], "LDA": [-49.6, 60.7, -60.7, 49.6], "HSE06": [-36.0, 44.2, -44.2, 36.0]}, "electrons_moved_up_across_each_gap_1e12_per_cm2": {"r²SCAN+rVV10": [1.36, -1.49, 1.49, -1.36]}, "gap_eV": {"r²SCAN+rVV10": 1.252, "rev-vdW-DF2": 1.063, "rev-vdW-DF2 with spin–orbit coupling": 0.91, "optB86b-vdW": 1.088, "LDA": 0.983, "HSE06": 1.644}, "valence_and_conduction_edges_against_the_vacuum_above_eV": {"r²SCAN+rVV10": [-5.038, -3.786], "rev-vdW-DF2": [-5.057, -3.994], "rev-vdW-DF2 with spin–orbit coupling": [-5.003, -4.093], "optB86b-vdW": [-5.021, -3.933], "LDA": [-5.027, -4.045], "HSE06": [-5.214, -3.57]}, "their_places": {"r²SCAN+rVV10": ["Γ, with 6%, 27%, 35%, 27% and 6% on the layers from the bottom", "0.56 of the way from Γ to K, with 9%, 22%, 37%, 22% and 9% on the layers from the bottom"], "rev-vdW-DF2 with spin–orbit coupling": ["Γ, with 6%, 27%, 35%, 27% and 6% on the layers from the bottom", "0.56 of the way from Γ to K, with 10%, 21%, 37%, 21% and 10% on the layers from the bottom"], "HSE06": ["Γ, with 6%, 27%, 36%, 27% and 6% on the layers from the bottom", "0.56 of the way from Γ to K, with 9%, 22%, 37%, 22% and 9% on the layers from the bottom"]}, "r²SCAN+rVV10_structure": {"cell_A": [[2.8606, -1.6516, 0.0], [2.8606, 1.6516, 0.0], [0.0, 0.0, 44.0]], "fractional_positions": {"Se": "0.0000 0.0000 0.1618; 0.0000 0.0000 0.2376; 0.3333 0.3333 0.3120; 0.3333 0.3333 0.3878; 0.0000 0.0000 0.4621; 0.0000 0.0000 0.5379; 0.3333 0.3333 0.6122; 0.3333 0.3333 0.6880; 0.0000 0.0000 0.7624; 0.0000 0.0000 0.8382", "W": "0.3333 0.3333 0.1996; 0.6667 0.6667 0.3499; 0.3333 0.3333 0.5000; 0.6667 0.6667 0.6501; 0.3333 0.3333 0.8004"}}, "run_times": ["r²SCAN+rVV10 relaxation in VASP, 3 runs (3 atoms): 64 to 112 s each on 8 vCPUs (AMD EPYC).", "r²SCAN+rVV10 relaxation in VASP (15 atoms): 599 s on 16 vCPUs (Intel Xeon).", "r²SCAN+rVV10 single point and bands in VASP (15 atoms): 319 s on 32 vCPUs (AMD EPYC).", "rev-vdW-DF2 relaxation in VASP, 2 runs (3 atoms): 71 to 74 s each on 8 vCPUs (AMD EPYC).", "rev-vdW-DF2 relaxation in VASP (15 atoms): 249 s on 16 vCPUs (AMD EPYC).", "rev-vdW-DF2 single point and bands in VASP (15 atoms): 443 s on 16 vCPUs (AMD EPYC).", "rev-vdW-DF2 single point and bands with spin–orbit coupling in VASP (15 atoms): 776 s on 32 vCPUs (Intel Xeon).", "optB86b-vdW relaxation in VASP, 2 runs (3 atoms): 71 to 81 s each on 8 vCPUs (AMD EPYC, Intel Xeon).", "optB86b-vdW relaxation in VASP (15 atoms): 388 s on 16 vCPUs (AMD EPYC).", "optB86b-vdW single point and bands in VASP (15 atoms): 350 s on 16 vCPUs (AMD EPYC).", "LDA relaxation in VASP, 2 runs (3 atoms): 26 to 29 s each on 8 vCPUs (AMD EPYC).", "LDA relaxation in VASP (15 atoms): 401 s on 16 vCPUs (AMD EPYC).", "LDA single point and bands in VASP (15 atoms): 208 s on 16 vCPUs (AMD EPYC).", "r²SCAN+rVV10 single points with spin in VASP (15 atoms): 1,713 s on 16 vCPUs (AMD EPYC).", "r²SCAN+rVV10 single points of the layers, together and alone, in VASP (15 atoms): 576 s on 16 vCPUs (AMD EPYC).", "HSE06-D3(BJ) single point in VASP (15 atoms): 2,481 s on 32 vCPUs (AMD EPYC)."]}